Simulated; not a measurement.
{"guest": "Mo", "face": "δ-Ni₂Si(100)", "about": "Mo in place of Ni, from the face inwards. That bears on whether it gathers at the face of a growing film of Ni2Si, or is buried in it. The face was cut from the crystal with a = 5.02, b = 3.71, c = 7.04 Å, with Ni outermost.", "method": "Plane-wave PAW DFT in VASP 6.6.1, with its usual datasets at 450 eV. rev-vdW-DF2 made the structures, from the proposals of the learned potential PET-MAD. RPBE, BEEF-vdW and r²SCAN+rVV10 are single points on those, with all lengths scaled to each one's own lattice. The face is an ideal one, in a small cell with no other defect, and energies are electronic unless they say otherwise. The slab is Ni40Si20, 11.9 Å thick with its lowest 24 atoms held, in a cell of 0.52 nm² by 25.6 Å. Its k-mesh is 3×3 for structures and 4×5 shifted for energies, which are extrapolated from a Gaussian smearing of 0.2 eV, and have a dipole correction. The slab's runs have no spin, and each state was tested for a magnet from one start in rev-vdW-DF2. As the clean slab relaxed, an atom moved by 0.44 Å from the ideal cut. Against rev-vdW-DF2's, lengths are +1.2% in RPBE, +0.7% in BEEF-vdW, -0.9% in r²SCAN+rVV10. The guest is counted from solid Mo, and the atom that it replaces from ferromagnetic solid Ni, which needn't be in equilibrium with this compound.", "search": "One Ni atom was replaced in each of 4 of its planes, which belong to 2 unlike sublattices. Energies are compared within each. At each site, PET-MAD relaxed 32 starts up to 1.5 Å off the site, and DFT the lowest one or two that stayed within 2.4 Å of it and left the other atoms on theirs. Any structure in which whole planes of the film had slid was set aside, even if lower, since these values are for the unfaulted film. The guest may be lower between the atoms, on top of the face, or where a neighbour has filled the site, none of which is sought here, and nor is any barrier.", "known_errors": ["Our check against measurements, mostly quoted ones, had only lone atoms in pure metals, with no halogen and only two on a lattice site. It added the interstitials' zero-point energies. For the deepest H's energy against the enthalpy of solution in the bulk, in 14 cases (H), rev-vdW-DF2 was off by a mean 0.11 eV (24% of their mean size), and by 21% in the changes between them, which met our mark. The first figure is 42% in RPBE, 52% in BEEF-vdW and 23% in r²SCAN+rVV10. For the face's state against the deepest, beside the enthalpy of segregation, in 15 cases (C, S, Si and H), rev-vdW-DF2 was off by a mean 0.29 eV (23% of their mean size), and by 56% in the changes between them, which missed our mark. The first figure is 25% in RPBE, 25% in BEEF-vdW and 30% in r²SCAN+rVV10. Those on a lattice site were off by 0.70 eV (50%) and 0.75 eV (79%), against measurements that we had marked beforehand as weak.", "In random samples, the differences between a case's states and tops moved by a mean 0.01 eV (1% of their mean size) and at most 0.10 eV, in 174 cases, with two more k-points each way in rev-vdW-DF2. Lone atoms' formation energies then moved by a mean 0.01 eV (1% of their mean size) and at most 0.14 eV, in 171 cases. The Bader charges' grid wasn't tested.", "Our DFT code, a second code with its own datasets, differed on the energies between states and tops by a mean 0.02 eV (1% of their mean size) and at most 0.14 eV, in 122 cases, and in r²SCAN+rVV10 by a mean 0.02 eV (1% of their mean size) and at most 0.15 eV, in 122 cases. It didn't repeat the formation energies.", "On lattice sites, a larger slab moved those differences in rev-vdW-DF2 by a mean 0.11 eV (13% of their mean size) and at most 0.53 eV, in 18 cases, and the formation energies by a mean 0.09 eV (5% of their mean size) and at most 0.59 eV, in 20 cases.", "Between the atoms, a larger slab moved those differences in rev-vdW-DF2 by a mean 0.08 eV (4% of their mean size) and at most 0.37 eV, in 9 cases, and the formation energies by a mean 0.05 eV (4% of their mean size) and at most 0.20 eV, in 9 cases.", "With three times the starts, on the same potential, 1 of 119 states and 1 of 15 tops were new or over 0.05 eV lower."], "sites": [{"site_under_the_outermost_atoms_Å": 0.0, "sublattice": "A", "the_guest_lies": "in the site", "formation_energy_eV": {"rev-vdW-DF2": 1.77, "RPBE": 1.67, "BEEF-vdW": 1.68, "r²SCAN+rVV10": 1.73, "range": "0.10 eV, 6% of their mean size", "signs": "agree"}, "energy_over_that_at_4.4_Å_eV": {"rev-vdW-DF2": 0.72, "RPBE": 0.72, "BEEF-vdW": 0.7, "r²SCAN+rVV10": 0.53, "range": "0.19 eV, 28% of their mean size", "signs": "agree"}, "in_rev-vdW-DF2": {"move_off_the_site_Å": 0.28, "height_over_the_clean_face's_outermost_atoms_Å": 0.28, "nearest_neighbours_Å": {"Si": [2.44, 2.45, 2.45], "Ni": [2.63, 2.63, 2.65, 2.73]}, "bader_charge_e": 0.29, "largest_move_of_a_film_atom_Å": 0.11, "it_and_its_neighbours_Å": "Mo 0.00 0.00 0.28; Si -2.00 -1.06 -0.63; Si 2.00 -1.08 -0.63; Si 0.25 2.25 -0.65; Ni 0.54 0.27 -2.28; Ni -1.73 1.17 -1.32; Ni -0.01 -2.11 -1.32; Ni 2.26 1.18 -0.69"}}, {"site_under_the_outermost_atoms_Å": 0.7, "sublattice": "B", "the_guest_lies": "in the site", "formation_energy_eV": {"rev-vdW-DF2": 1.9, "RPBE": 1.85, "BEEF-vdW": 1.9, "r²SCAN+rVV10": 1.92, "range": "0.07 eV, 4% of their mean size", "signs": "agree"}, "energy_over_that_at_3.8_Å_eV": {"rev-vdW-DF2": 0.51, "RPBE": 0.55, "BEEF-vdW": 0.61, "r²SCAN+rVV10": 0.44, "range": "0.17 eV, 32% of their mean size", "signs": "agree"}, "in_rev-vdW-DF2": {"move_off_the_site_Å": 0.52, "height_over_the_clean_face's_outermost_atoms_Å": -0.73, "nearest_neighbours_Å": {"Ni": [2.39, 2.48, 2.64, 2.78, 2.9], "Si": [2.44, 2.5, 2.54, 2.57]}, "bader_charge_e": 0.4, "largest_move_of_a_film_atom_Å": 1.11, "it_and_its_neighbours_Å": "Mo 0.00 0.00 -0.73; Ni 1.91 -0.60 -2.03; Si -0.68 -2.04 0.43; Ni -1.82 -0.32 -2.38; Si 1.95 1.55 -0.54; Si 0.23 0.71 -3.16; Si -2.00 1.60 -0.60; Ni -2.44 -0.62 0.06; Ni -0.12 2.61 -1.70; Ni 1.38 -2.56 -0.63"}}, {"site_under_the_outermost_atoms_Å": 3.8, "sublattice": "B", "the_guest_lies": "in the site", "formation_energy_eV": {"rev-vdW-DF2": 1.39, "RPBE": 1.3, "BEEF-vdW": 1.29, "r²SCAN+rVV10": 1.48, "range": "0.19 eV, 14% of their mean size", "signs": "agree"}, "in_rev-vdW-DF2": {"move_off_the_site_Å": 0.37, "height_over_the_clean_face's_outermost_atoms_Å": -3.42, "nearest_neighbours_Å": {"Si": [2.41, 2.44, 2.44, 2.55, 2.73], "Ni": [2.6, 2.6, 2.74, 2.75, 2.82, 2.82, 2.87, 2.87, 2.93]}, "bader_charge_e": 0.26, "largest_move_of_a_film_atom_Å": 0.43, "it_and_its_neighbours_Å": "Mo 0.00 0.00 -3.42; Si -2.11 -1.11 -3.77; Si 2.15 -1.09 -3.04; Si 0.32 2.39 -3.04; Si -0.23 -0.12 -5.96; Ni -1.79 1.50 -2.28; Ni 0.23 -2.33 -2.28; Si -0.06 -0.03 -0.69; Ni 1.93 1.02 -1.77; Ni 2.28 1.20 -4.38; Ni -2.24 0.96 -4.84; Ni -0.47 -2.39 -4.84; Ni 0.01 2.09 -5.39; Ni 1.73 -1.17 -5.39; Ni -1.97 -1.04 -1.51"}}, {"site_under_the_outermost_atoms_Å": 4.4, "sublattice": "A", "the_guest_lies": "in the site", "formation_energy_eV": {"rev-vdW-DF2": 1.05, "RPBE": 0.95, "BEEF-vdW": 0.98, "r²SCAN+rVV10": 1.2, "range": "0.25 eV, 24% of their mean size", "signs": "agree"}, "in_rev-vdW-DF2": {"move_off_the_site_Å": 0.17, "height_over_the_clean_face's_outermost_atoms_Å": -4.24, "nearest_neighbours_Å": {"Si": [2.47, 2.47, 2.49, 2.62, 2.62], "Ni": [2.62, 2.62, 2.64, 2.69, 2.74, 2.75, 2.79, 2.79]}, "bader_charge_e": 0.36, "largest_move_of_a_film_atom_Å": 0.26, "it_and_its_neighbours_Å": "Mo 0.00 0.00 -4.24; Si -0.41 1.92 -5.73; Si 1.36 -1.43 -5.73; Si 2.04 1.07 -3.29; Ni 1.73 -1.25 -2.72; Ni -0.05 2.13 -2.72; Si -0.33 -2.28 -2.99; Si -2.07 1.01 -2.99; Ni -2.28 -1.20 -3.68; Ni -0.59 -0.31 -1.63; Ni -0.68 -0.36 -6.87; Ni 1.59 0.84 -6.32; Ni -0.69 -2.47 -5.35; Ni -2.42 0.83 -5.35"}}], "doubts": ["Some of these results are doubtful; see the notes after them."], "notes_on_the_results": {"doubts": ["The clean slab may be a magnet, as its test with spin gave no usable energy."]}, "run_times": ["a search with the learned potential PET-MAD, 5 runs (60 atoms): 50 to 62 s each on 16 vCPUs (AMD EPYC, Intel Xeon).", "rev-vdW-DF2 single point on a slab in our DFT code, 5 runs (60 atoms): 34 to 59 s each on 16 vCPUs (AMD EPYC).", "r²SCAN+rVV10 single point on a slab in our DFT code, 5 runs (60 atoms): 104 to 160 s each on 16 vCPUs (AMD EPYC)."]}